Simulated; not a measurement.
{"formula": "Sc6Co2Pt", "space_group": "Immm", "property": "orbital make-up of the electronic states", "method": {"name": "r²SCAN, with Löwdin's projections of the states", "program": "our DFT code", "known_error": "In our tests on 61 crystals, our DFT code and VASP agreed within 0.05 eV on a centre and 1 point on a share nine times in ten, but another choice of orbitals often changes a share by 10 to 60% of itself, and typically moves a centre by 0.1 eV, or by 0.3 for an early metal's d and 0.7 for a metal's p."}, "notes": ["Our DFT code projects the states on free atoms' orbitals, made orthogonal by Löwdin's method, and our own script averages over energy, so counts and shares are approximate.", "The values leave out spin–orbit coupling.", "The remaining notes are on the crystal's structure and ground state.", "r²SCAN puts the magnetic metals Cr, Fe and Co too low in energy beside many of their compounds, so one that has been made can seem unstable, most of all where that element is among its competing phases.", "r²SCAN can give a metal moments that are too large, or that the real one lacks, and can choose the wrong order."], "values": {"filled_shells": null, "shares_at_the_fermi_level_percent": null}, "structure": {"cell": {"a": 8.646, "b": 8.807, "c": 8.935}, "sites": [["Sc", "8l", 0, 0.1963, 0.1726], ["Sc", "8m", 0.3058, 0, 0.2502], ["Sc", "8n", 0.3184, 0.2698, 0], ["Co", "4e", 0.1529, 0, 0], ["Co", "4i", 0, 0, 0.3815], ["Pt", "2b", 0, 0.5, 0.5], ["Pt", "2d", 0.5, 0, 0.5]], "relaxed_in": "r²SCAN", "starting_structure": "a calculated one from the Alexandria database"}, "ground_state": {"method": "r²SCAN", "program": "our DFT code", "energy_above_hull_meV_per_atom": 38, "magnetic_order": "antiferromagnetic"}, "notes_on_the_results": {"notes": ["A run for this analysis departs from the ground state's: a moment differs by 1.61 μB. So one of the two isn't converged, or they are in different states. For that reason its figures, which follow, don't count as the crystal's values. Filled states per atom, of the shells that this analysis covers, with their centre, and in brackets their mean energies around the 10% and the 90% mark: Sc 3d, 1.9 electrons at −1.55 eV (−3.74 to −0.22); Co 3d, 8.0 electrons at −1.81 eV (−2.92 to −0.78); Pt 5d, 9.0 electrons at −3.79 eV (−4.23 to −2.83). Energies are from the Fermi level, and states are counted down to −12 eV, or −17 for Sc 3d. A shell may have gaps between its marks, and a little weight in a distant band can pull either one far out. The d shell of Sc is wide enough to take in part of its neighbours' states, so its count can be too high.", "A run for this analysis departs from the ground state's: a moment differs by 1.61 μB. So one of the two isn't converged, or they are in different states. For that reason its figures, which follow, don't count as the crystal's values. States at the Fermi level, per eV and per atom of each element: Sc 3d 0.670, Co 3d 0.394 and Pt 5d 0.073. So the states there are 65% Sc 3d, 13% Co 3d, 1% Pt 5d and 21% in other orbitals. The d shell of Sc is wide enough to take in part of its neighbours' states, so its share can be too high. All the states, of both spins, per eV and atom: 0.690 at the Fermi level. Below it they average 0.876 over 0.3 eV and 0.984 over 1.5 eV, and above it 0.815 and 1.086. Within 1.5 eV of the Fermi level, and averaged over about 0.1 eV, that density is highest (1.89) at +1.45 eV. It is lowest (0.69) at the Fermi level."]}, "run_times": {"this_property": ["Our DFT code, r²SCAN single point with density of states, 2 runs (36 atoms, 8×8×8 k-mesh for the density of states, spin-polarised): 14 min (4×4×4 k-mesh) and 58 min (252 k-points) on 32 vCPUs."]}}